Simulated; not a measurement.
{"material": "amorphous SiO₂/largely crystalline HfO₂ with an oxide layer of C, at 3.6×10¹⁴ cations/cm²", "family": "thinner and thicker dipole layers between amorphous silica and largely crystalline hafnia", "design": {"dopant": "C", "codopant": null, "share": 50, "cations": 4}, "added_cations_1e14_per_cm2": {"C": 3.63}, "method": "Learned potentials made this structure. NEP89 quenched the two films, and PET-MAD relaxed them, and then, with every mass set to 25 u, melted the middle of the stack at 5000 K, held it at 3200 K for 4.5 ps, cooled it to 1400 K in 9 ps and then to 100 K, and relaxed it. r²SCAN at 500 eV (PAW, Γ point, dipole correction) then relaxed it for up to 12 steps, towards 0.12 eV/Å. Atoms tagged 0 stayed where the potentials put them, and those tagged 2 moved as one body. The undoped stacks' and crystalline oxides' values were calculated beforehand in the DFT code, with the same PAW files. A threshold shift is the vacuum step of a blank, which is the same stack with a layer of HfO₂, less this stack's. In trials with C alone, at eight cations a cell, no chain of bonds joined the silica to the hafnia in 12 of 16 cells. The shift of such a cell is that of two separate faces with the oxide between them, and not of a bonded gate stack. About half of the carbon was free CO₂. The blank's layer has as many cations as this one. What HSE06 adds to the blank is taken from a blank with eight. No cell was tested for whether bonds still join the silica to the hafnia.", "check_against_measurements": "At this dose the method failed its check. With La, Al and Y, mean shifts from the blank were 0.165 V off, where predicting no shift gives 0.166, though the three came out in the measured order. From the stack with no layer, which wasn't the check's zero, they were 0.05 V off. The measured values were interpolated or scaled from other doses, and the other elements and quantities are unchecked at this one. No measured shift was compared for C.", "limits": "There is no silicon channel, gate metal or fixed charge, and the layer was put at the interface by hand. The potentials have no explicit long-range electrostatics. PET-MAD's energies favour large dipoles more than r²SCAN's do, so it probably exaggerates differences between layers. The slab's free faces can set its gap. The melt's height is fixed by an assumed volume for each oxide, which the added thickness mostly repeats.", "note": "This is one small glass. Its step scatters from glass to glass by 0.6 to 1.2 V, depending on the layer, so only the mean of many is a prediction. A state's shares are as the DFT code divides it among the atoms, and another division would give other shares.", "zero_of_the_shifts": "The blank only adds HfO₂ to HfO₂, which should shift nothing, yet its vacuum step lies 0.21 ± 0.05 V from that of the stack with no layer, for an unknown cause. So the zero of these shifts is unsure by about that much, and those from the blank were mostly more negative than the measured ones.", "r2SCAN": {"vacuum_step_hafnia_less_silica_eV": -0.788, "slab_gap_eV": 4.419, "highest_filled_state_shares": {"O": 0.95, "Si": 0.0, "Hf": 0.05, "C": 0.0}, "lowest_empty_state_shares": {"O": 0.45, "Si": 0.01, "Hf": 0.52, "C": 0.02}, "threshold_shift_V": -1.529, "largest_force_left_eV_per_angstrom": 0.169, "dopants": {"C": {"effective_coordination_number": 2.49, "oxygen_bond_angstrom": 1.222, "share_of_its_oxygens_on_Si": 0.0, "share_of_its_oxygens_on_Hf": 0.8}}, "Si_O_Si_bridges": 45, "oxygens_on_one_Si": 6, "O_O_bonds": 0}, "structure_from_the_learned_potentials": {"cell_angstrom": [10.5, 10.5, 28.0], "elements": "O O Si O Si O O O O O Si Si O O O O O O O Si O O Si O O O O O Si O O O O Si O Si O Si O O Si O O O Si O O O Si O Si Si Si Si Si O O O O O O O O O Si Si Si Si O Si O Si Hf O O O Hf Hf O O O O O O Hf Hf O O O O O O O O O O O O O O O Hf Hf O O Hf Hf O O Hf Hf O O O Hf O O Hf Hf Hf O Hf O O O O O Hf O O Hf Hf O Hf O O O O Hf Hf O O Hf Hf O O C O C O C O C O O O", "tags": "000100110111100000111011001101010000010101100100101111111100111110000000112212212121222121111221222222112111122221221122112121122211211112121112111111111111", "positions_angstrom": [[3.497, 2.172, 6.114], [4.709, 10.22, 8.441], [0.591, 2.062, 8.476], [7.454, 2.583, 9.242], [2.102, 1.363, 6.124], [1.678, 7.81, 5.017], [0.606, 2.104, 10.092], [4.893, 5.356, 12.876], [9.574, 1.588, 8.133], [8.453, 0.487, 10.384], [6.919, 4.059, 9.63], [9.482, 5.188, 11.225], [5.658, 3.963, 10.648], [1.025, 2.388, 5.459], [9.637, 4.157, 6.207], [4.038, 8.484, 5.669], [7.383, 0.137, 8.084], [5.687, 0.768, 6.274], [2.986, 10.002, 11.775], [4.489, 4.832, 11.406], [10.34, 5.842, 9.996], [10.448, 8.305, 8.75], [4.582, 1.017, 9.453], [8.069, 4.775, 10.545], [1.365, 6.654, 7.397], [8.922, 6.267, 7.828], [8.666, 7.771, 10.301], [2.329, 7.821, 9.664], [2.509, 8.99, 5.775], [0.32, 8.619, 12.14], [2.26, 10.498, 5.249], [3.313, 1.666, 10.237], [4.19, 7.248, 8.045], [8.236, 1.189, 8.952], [9.948, 6.637, 5.482], [6.011, 10.142, 7.416], [7.526, 5.428, 5.788], [3.888, 7.366, 9.652], [5.747, 3.474, 6.189], [5.194, 9.377, 13.058], [4.978, 2.168, 6.729], [9.316, 6.432, 12.332], [10.192, 3.83, 11.859], [4.911, 2.234, 8.372], [9.001, 5.64, 6.336], [8.408, 9.28, 12.395], [5.216, 6.1, 6.149], [1.629, 1.094, 7.673], [0.293, 2.326, 11.653], [0.963, 3.523, 7.836], [4.575, 9.63, 11.592], [9.541, 7.011, 9.137], [5.946, 1.775, 13.57], [3.266, 2.255, 11.755], [9.333, 8.041, 11.792], [4.038, 5.923, 10.324], [4.744, 8.355, 10.587], [1.738, 1.875, 12.401], [6.573, 4.87, 8.242], [2.074, 9.091, 7.327], [7.209, 1.154, 12.724], [5.358, 0.345, 10.745], [9.888, 1.118, 12.33], [4.507, 1.886, 12.737], [8.405, 0.368, 11.99], [6.244, 4.941, 6.635], [4.938, 7.596, 6.677], [1.471, 7.997, 8.322], [6.199, 8.6, 6.949], [1.042, 6.544, 5.798], [1.518, 5.007, 5.514], [0.704, 3.779, 6.234], [4.487, 9.411, 14.953], [6.552, 3.303, 17.684], [6.358, 6.501, 21.168], [9.858, 3.978, 20.978], [6.374, 5.25, 18.652], [8.107, 5.385, 21.46], [8.103, 9.265, 22.914], [8.069, 10.061, 19.222], [6.357, 3.976, 20.976], [8.226, 5.184, 19.317], [2.857, 6.5, 21.17], [7.443, 5.94, 14.491], [4.607, 5.386, 21.46], [1.106, 0.138, 21.446], [8.11, 6.826, 22.98], [3.802, 2.42, 18.252], [9.856, 1.257, 21.16], [5.565, 0.872, 14.883], [8.815, 7.685, 15.135], [1.068, 2.931, 18.627], [4.542, 5.109, 19.356], [4.604, 9.266, 22.918], [4.607, 6.825, 22.983], [1.064, 5.386, 19.373], [6.354, 9.229, 20.965], [4.605, 4.012, 22.929], [9.857, 6.503, 21.158], [4.605, 1.57, 22.975], [9.857, 9.232, 20.963], [6.358, 7.975, 22.551], [9.926, 3.971, 18.777], [4.585, 10.292, 19.241], [2.857, 9.226, 20.964], [1.425, 10.038, 13.022], [1.031, 6.53, 17.74], [2.75, 8.149, 17.856], [6.65, 1.148, 17.65], [1.106, 5.386, 21.459], [9.857, 7.973, 22.545], [1.108, 4.012, 22.931], [1.106, 1.569, 22.977], [2.846, 5.548, 17.388], [2.857, 7.975, 22.551], [2.856, 1.252, 21.159], [3.198, 3.856, 11.617], [6.255, 9.33, 18.735], [9.857, 2.719, 22.558], [6.356, 2.718, 22.557], [1.142, 6.882, 15.396], [2.819, 10.097, 18.21], [8.105, 4.012, 22.933], [10.226, 5.143, 17.201], [2.855, 3.976, 20.975], [4.41, 7.307, 15.206], [6.42, 3.247, 14.084], [4.605, 0.136, 21.444], [1.102, 6.824, 22.98], [6.356, 1.253, 21.162], [2.779, 3.986, 18.826], [4.814, 1.963, 16.642], [8.106, 1.57, 22.979], [4.419, 7.073, 17.144], [5.385, 9.004, 16.883], [2.624, 9.372, 14.352], [5.79, 5.537, 16.706], [1.105, 9.264, 22.917], [5.38, 4.816, 14.734], [8.106, 0.139, 21.445], [9.398, 10.426, 16.619], [10.25, 7.934, 18.249], [9.963, 9.777, 18.586], [2.856, 2.718, 22.554], [1.321, 5.054, 13.989], [8.466, 2.341, 18.359], [0.045, 10.326, 16.024], [1.171, 0.054, 19.309], [1.235, 5.961, 14.694], [0.182, 10.483, 14.775], [8.141, 6.817, 14.815], [3.606, 0.359, 16.497], [7.274, 2.238, 17.944], [1.014, 10.026, 16.834], [4.21, 3.494, 15.545], [6.0, 7.312, 18.62]]}, "structure_after_r2SCAN": {"cell_angstrom": [10.5, 10.5, 28.0], "elements": "O O Si O Si O O O O O Si Si O O O O O O O Si O O Si O O O O O Si O O O O Si O Si O Si O O Si O O O Si O O O Si O Si Si Si Si Si O O O O O O O O O Si Si Si Si O Si O Si Hf O O O Hf Hf O O O O O O Hf Hf O O O O O O O O O O O O O O O Hf Hf O O Hf Hf O O Hf Hf O O O Hf O O Hf Hf Hf O Hf O O O O O Hf O O Hf Hf O Hf O O O O Hf Hf O O Hf Hf O O C O C O C O C O O O", "tags": "000100110111100000111011001101010000010101100100101111111100111110000000112212212121222121111221222222112111122221221122112121122211211112121112111111111111", "positions_angstrom": [[3.497, 2.172, 6.114], [4.709, 10.22, 8.441], [0.591, 2.062, 8.476], [7.461, 2.576, 9.251], [2.102, 1.363, 6.124], [1.678, 7.81, 5.017], [0.607, 2.12, 10.084], [4.828, 5.352, 12.733], [9.574, 1.588, 8.133], [8.474, 0.433, 10.345], [6.917, 4.05, 9.624], [9.477, 5.187, 11.214], [5.631, 3.926, 10.593], [1.025, 2.388, 5.459], [9.637, 4.157, 6.207], [4.038, 8.484, 5.669], [7.383, 0.137, 8.084], [5.687, 0.768, 6.274], [3.032, 9.977, 11.635], [4.428, 4.786, 11.297], [10.331, 5.843, 9.984], [10.448, 8.305, 8.75], [4.581, 1.013, 9.429], [8.061, 4.765, 10.544], [1.365, 6.654, 7.397], [8.922, 6.267, 7.828], [8.619, 7.75, 10.266], [2.326, 7.822, 9.663], [2.509, 8.99, 5.775], [0.32, 8.593, 11.978], [2.26, 10.498, 5.249], [3.278, 1.617, 10.17], [4.19, 7.248, 8.045], [8.236, 1.189, 8.952], [9.948, 6.637, 5.482], [6.011, 10.142, 7.416], [7.526, 5.428, 5.788], [3.872, 7.341, 9.628], [5.747, 3.474, 6.189], [5.244, 9.295, 12.928], [4.978, 2.168, 6.729], [9.313, 6.438, 12.307], [10.201, 3.841, 11.853], [4.911, 2.234, 8.372], [9.001, 5.64, 6.336], [8.422, 9.266, 12.379], [5.216, 6.1, 6.149], [1.629, 1.094, 7.673], [0.277, 2.33, 11.641], [0.963, 3.523, 7.836], [4.615, 9.594, 11.487], [9.535, 7.013, 9.128], [5.92, 1.739, 13.453], [3.231, 2.216, 11.68], [9.314, 8.029, 11.741], [3.976, 5.869, 10.219], [4.796, 8.304, 10.511], [1.725, 1.828, 12.354], [6.573, 4.87, 8.242], [2.074, 9.091, 7.327], [7.187, 1.127, 12.625], [5.39, 0.344, 10.692], [9.851, 1.141, 12.278], [4.48, 1.858, 12.633], [8.407, 0.346, 11.949], [6.244, 4.941, 6.635], [4.938, 7.596, 6.677], [1.471, 7.997, 8.322], [6.199, 8.6, 6.949], [1.042, 6.544, 5.798], [1.518, 5.007, 5.514], [0.704, 3.779, 6.234], [4.444, 9.302, 14.763], [6.58, 3.26, 17.36], [6.365, 6.54, 20.759], [9.865, 4.016, 20.569], [6.404, 5.169, 18.347], [8.115, 5.424, 21.051], [8.11, 9.303, 22.505], [8.081, 10.058, 18.854], [6.365, 4.015, 20.567], [8.267, 5.193, 18.927], [2.864, 6.539, 20.76], [7.36, 5.843, 14.212], [4.614, 5.425, 21.051], [1.113, 0.177, 21.037], [8.118, 6.864, 22.571], [3.908, 2.468, 18.072], [9.864, 1.296, 20.751], [5.532, 0.786, 14.716], [8.539, 7.586, 15.185], [1.092, 2.928, 18.22], [4.496, 5.282, 18.919], [4.612, 9.304, 22.509], [4.614, 6.864, 22.574], [1.052, 5.394, 18.96], [6.362, 9.267, 20.555], [4.612, 4.05, 22.52], [9.864, 6.542, 20.749], [4.612, 1.608, 22.566], [9.865, 9.27, 20.553], [6.365, 8.014, 22.142], [9.936, 3.943, 18.364], [4.619, 10.288, 18.882], [2.864, 9.265, 20.555], [1.442, 9.994, 12.85], [0.985, 6.492, 17.299], [2.721, 8.015, 17.627], [6.678, 1.107, 17.301], [1.113, 5.424, 21.05], [9.865, 8.012, 22.136], [1.115, 4.051, 22.522], [1.114, 1.608, 22.568], [2.794, 5.481, 16.935], [2.864, 8.013, 22.142], [2.863, 1.291, 20.75], [3.143, 3.806, 11.501], [6.291, 9.287, 18.399], [9.864, 2.758, 22.149], [6.364, 2.757, 22.147], [1.05, 7.001, 15.002], [2.814, 9.952, 17.983], [8.113, 4.05, 22.523], [10.205, 5.085, 16.776], [2.862, 4.015, 20.566], [4.358, 7.195, 15.001], [6.386, 3.21, 13.949], [4.612, 0.175, 21.035], [1.109, 6.863, 22.571], [6.364, 1.292, 20.753], [2.765, 3.995, 18.429], [4.758, 1.866, 16.435], [8.114, 1.608, 22.57], [4.401, 6.963, 16.957], [5.287, 8.943, 16.627], [2.589, 9.23, 14.147], [5.796, 5.463, 16.427], [1.113, 9.303, 22.508], [5.266, 4.746, 14.571], [8.114, 0.178, 21.036], [9.418, 10.408, 16.336], [10.17, 7.81, 17.933], [9.96, 9.654, 18.286], [2.864, 2.757, 22.145], [1.814, 5.482, 13.425], [8.509, 2.304, 17.965], [0.056, 10.238, 15.759], [1.148, 0.046, 18.93], [1.45, 6.235, 14.209], [0.218, 10.481, 14.522], [7.953, 6.715, 14.711], [3.506, 0.308, 16.291], [7.309, 2.196, 17.576], [0.986, 9.772, 16.523], [4.123, 3.373, 15.326], [6.113, 7.276, 18.255]]}, "run_times": ["melt and quench of 2 cells with the learned potential PET-MAD, 64 runs (156 atoms): 2,138 to 4,787 s each on 4 vCPUs (AMD EPYC, Intel Xeon).", "r²SCAN relaxation, 121 runs (156 atoms): 128 to 679 s each on 16 vCPUs (AMD EPYC, Intel Xeon).", "HSE06 single point, 3 runs (156 atoms): 426 to 552 s each on 16 vCPUs (AMD EPYC)."]}